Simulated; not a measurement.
{"formula": "PbAl3(BO3)4", "space_group": "R32", "property": "magnetic ground state among collinear orders", "method": {"name": "r²SCAN", "program": "dft", "known_error": "On oxides and halides that come out as metals without a U in our tests, it told rightly whether a magnet has a net moment or is an antiferromagnet in 25 of 44, and gave moments to 32 of 38 that have no magnetic order. Its competing phases and elements may have used any of our builds. Put on one zero, their energies agreed within 0.13 meV per atom in nine of ten, but about one magnetic run in fifty ended in another state."}, "notes": ["The moments are spins alone, and a site's is that within a sphere whose radius is about 0.4 of its atom's shortest bond.", "A label such as O3 counts that element's sites, in the structure's order.", "The values with spin–orbit coupling rest on a further run, with no atom moved and the spins started along c. All the others leave it out.", "The polarisation is averaged over about 0.1 eV.", "Without a U, r²SCAN can turn an insulating oxide or halide with moments into a metal.", "r²SCAN can give a metal moments that are too large, or that the real one lacks, and can choose the wrong order."], "caution": "Some of these results are doubtful; see the notes after them.", "structure": {"cell": {"a": 9.355, "c": 7.242}, "sites": [["Pb", "3a", 0, 0, 0], ["Al", "9d", 0.5578, 0, 0], ["B", "3b", 0, 0, 0.5], ["B", "9e", 0.4435, 0, 0.5], ["O", "9e", 0.5907, 0, 0.5], ["O", "9e", 0.8517, 0, 0.5], ["O", "18f", 0.0344, 0.2224, 0.1906]], "relaxed_in": "r²SCAN", "starting_structure": "a calculated one from the Alexandria database"}, "values": {"magnetic_order": "ferromagnetic", "kind_of_order_is_decided_in_this_method": false, "net_moment_μB_per_formula_unit": 0.74, "magnetisation_T": 0.047, "site_moments_μB": {"Pb": 0.13, "O3": 0.06}, "spin_polarisation_at_fermi_level_percent": 50, "with_spin_orbit": {"net_spin_moment_μB_per_formula_unit": 0.74}, "without_it_on_the_same_k_points": {"net_spin_moment_μB_per_formula_unit": 0.74}, "list_of_orders": [{"order": "parallel spins", "energy_meV_per_magnetic_atom": 0}, {"order": "no moments", "energy_meV_per_magnetic_atom": 2.9}]}, "ground_state": {"method": "r²SCAN", "program": "dft", "energy_above_hull_meV_per_atom": 21}, "notes_on_the_results": {"notes": ["By their coarse meshes of k-points, the list's energies can be several meV off.", "The magnetic order is undecided, since no order with opposed spins was tried. The values are for parallel spins.", "This is the lowest state found from two collinear starts. The list's distances and energies, per magnetic atom, are from rougher runs with fewer k-points, on the structure relaxed from parallel spins. With the full k-points, and relaxed only where that promised a gain, the best other state lies 2.9 meV per magnetic atom higher. The atoms that count as magnetic here are all of the Pb and half of the O.", "The ground state's Fermi level lies about 0.6 eV below a gap of about 5.0 eV, with 1 hole between them for every 20 atoms. It isn't a half-metal: the majority spin has a gap of 5.45 eV, but the Fermi level lies 0.14 eV below it.", "By the formula's charges, its Pb has a partly filled s shell, so in the real crystal those ions may split into two valences, and have no moments. In our tests the lowest forms of BaBiO₃, SrBiO₃ and BiO₂ had two Bi sites and no moments."]}}